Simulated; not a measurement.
{"fragment": "CH3CCH2", "formula": "C3H5", "face": "θ-CuAl₂(001)", "about": "Part of a network of reactions for the thermal atomic layer deposition of CuAl2 on itself. The slab was cut from the crystal at rev-vdW-DF2's lattice (a = 6.044, c = 4.870 Å), and is 7.1 Å thick, with its lowest 55% of atoms held and Al outermost. In rev-vdW-DF2 it had the lowest surface energy of 29 endings of 9 low-index faces that aren't polar, each in its smallest cell, at chemical potentials midway between those of the film's equilibria with its two neighbouring solids. In rev-vdW-DF2's tests of this slab with Cl, CO and an adatom, a finer k-mesh than the energies' moved an energy of adsorption by up to 0.07 eV (5.8%), a wider cell (where the site was the same) by 0.02 eV (1.8%), and more held layers by 0.10 eV (8.0%), where the percentages are of those energies' mean size. The film is taken to be this form of the crystal, though it may grow in another, or be amorphous.", "method": "Plane-wave PAW DFT. rev-vdW-DF2 made the structures and vibrations, from starts that learned potentials proposed, and r²SCAN+rVV10, optB88-vdW and RPBE are single points on those structures. optB88-vdW is close kin to rev-vdW-DF2, so their agreement shows little, and RPBE has no dispersion, so it binds large fragments too weakly. A star marks what is adsorbed. Each fragment is alone in its cell on a clean face, where a film that grows is crowded and rough. Energies are electronic, with no zero-point energy unless they say so. The slab is Al64Cu24, with its lowest 48 atoms held, in a cell of 1.46 nm² by 25 Å, with a dipole correction. Its k-mesh is 3×3 for structures and 3×3 for energies, which are extrapolated from a Gaussian smearing of 0.2 eV. Each energy had a search for lower electronic states. rev-vdW-DF2's also tested for a magnet, and the other methods have spin only where it found one. Free molecules and solids were relaxed in rev-vdW-DF2 too, in cells and meshes of their own, and each method has one cutoff for them and the slab. Atoms count as bonded within 1.22 times the sum of their covalent radii plus 0.1 Å, and hollows of different stacking aren't told apart. Wavenumbers are with the slab held still, so by the reduced mass the stretch of a bond to one of its atoms is too low, by up to about half where that atom is much the lighter.", "search": "The learned potential PET-MAD relaxed 112 starts, which were made by docking it at random sites. It then tried 64 changes to the lowest. Another learned potential relaxed 144 more starts. DFT relaxed 2 of the proposed structures.", "known_errors": ["Against 9 binding energies of H, O and small molecules on Ru, Rh and Ir, derived from measurements, the mean absolute error was 0.33 eV (29% of the mean size) in rev-vdW-DF2, 0.49 (43%) in r²SCAN+rVV10, 0.33 (29%) in optB88-vdW and 0.29 (25%) in RPBE. In rev-vdW-DF2, all of them were too strong. RPBE's error is mostly that of NH₃ and two alkanes, which it binds too weakly or not at all. In rev-vdW-DF2, 7 differences between them of over 0.2 eV (0.61 on average) were 25% off, and 100% had the right sign. So rev-vdW-DF2 missed our pass mark (0.2 eV and 25%, with differences under 50% off and 85% right in sign). Trends between faces are barely tested. No measured case had a halogen, a precursor or a large ligand, or was on Mo or a compound.", "A random 75 early fragments were searched again, about three times as hard and from another seed. In rev-vdW-DF2 that found a state over 0.1 eV lower (3% of a mean formation energy) in 6 of them, by at most 0.8 eV. The larger ones among them had had about 50 to 65 starts on PET-MAD, where later ones have 112."], "first_starts_that_became_something_else_on_PET-MAD": {"CH3CCH* + H*": 1}, "formation_energy_eV": {"reaction": "3 CH4(g) → CH3CCH2* + 3.5 H2(g)", "rev-vdW-DF2": 1.97, "r²SCAN+rVV10": 2.23, "optB88-vdW": 1.86, "RPBE": 2.84, "range": "0.98 eV, 44% of their mean size (0.37 eV without RPBE)", "signs": "agree"}, "in_rev-vdW-DF2": {"bonded": "C to 1 Al; C to 2 Al", "bonds_to_the_slab_Å": {"C1–Al(s)": [2.01], "C4–Al(s)": [2.02, 2.02]}, "own_bonds_Å": {"C1–H2": 1.11, "C1–H3": 1.11, "C1–C4": 1.54, "C4–C5": 1.53, "C5–H6": 1.1, "C5–H7": 1.11, "C5–H8": 1.1}, "bader_charge_e": -1.98, "bader_charges_e": {"C1": -0.64, "H2": -0.02, "H3": -0.02, "C4": -1.25, "C5": 0.03, "H6": -0.01, "H7": -0.05, "H8": -0.01}, "work_function_eV": {"clean": 4.06, "with_it": 4.11}, "largest_move_of_a_slab_atom_Å": 0.38, "poses_and_their_eV_above_it_on_the_structures_mesh": [["C to 1 Al; C to 2 Al", 0.0], ["C to 1 Al; C to 2 Al", 0.27]], "structure_Å": "C1 0.00 0.00 1.97; H2 -0.79 0.47 2.60; H3 0.47 -0.79 2.60; C4 1.03 1.03 1.50; C5 1.75 1.75 2.64; H6 1.04 2.29 3.29; H7 2.50 2.50 2.29; H8 2.30 1.04 3.28; Al(s) -0.84 -0.84 0.35; Al(s) 2.21 0.16 0.10; Al(s) 0.16 2.21 0.10"}, "run_times": ["a search for a fragment's poses with the learned potential PET-MAD (96 atoms): 402 s on 16 vCPUs (AMD EPYC).", "relaxations with a learned potential, and not DFT (96 atoms): 18 s on one shared H100.", "rev-vdW-DF2 relaxation of a slab, 3 runs (88 to 96 atoms): 45 to 118 s each on 16 vCPUs (AMD EPYC).", "rev-vdW-DF2 single point on a slab, with a search for lower electronic states, 3 runs (88 to 96 atoms): 29 to 243 s each on 16 vCPUs (AMD EPYC).", "r²SCAN+rVV10 single point on a slab, with a search for lower electronic states, 2 runs (88 to 96 atoms): 112 to 165 s each on 16 vCPUs (AMD EPYC).", "optB88-vdW single point on a slab, with a search for lower electronic states, 2 runs (88 to 96 atoms): 32 to 40 s each on 16 vCPUs (AMD EPYC).", "RPBE single point on a slab, with a search for lower electronic states, 2 runs (88 to 96 atoms): 34 to 46 s each on 16 vCPUs (AMD EPYC).", "rev-vdW-DF2 force constants of an adsorbate by finite differences in the DFT code, 2 runs (96 atoms): 952 to 986 s each on 16 vCPUs (Intel Xeon)."]}